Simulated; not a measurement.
{"formula": "BaLa2Se4", "space_group": "I-42d", "property": "Seebeck coefficient against doping and temperature", "of": {"carriers": "holes"}, "method": {"name": "Boltzmann equation at a constant relaxation time, on r²SCAN's bands with spin–orbit coupling and without rVV10", "program": "The DFT code and BoltzTraP2 26.3.1", "known_error": "In our only tests with gaps over 1 eV in r²SCAN, on three oxides and TiCoSb, whose gaps reach 2.2 eV, it fell short of all 14 measured coefficients, typically by a third."}, "notes": ["BoltzTraP2 interpolated the bands from 129 k-points that symmetry leaves distinct, and misses further points near the edges by about 1 meV.", "Each mass is that of one parabolic band with as many holes and the same conductivity or Seebeck coefficient.", "The values without an axis are for grains of all orientations side by side.", "While one sign of carrier conducts, the coefficient depends on how the relaxation time changes with energy, and not on its length. The second set of values has scattering in proportion to the density of states, which in doped crystals missed measurements by more, nearly always falling short, and sometimes had the wrong sign.", "The highest power factor is sought among the dopings of 10¹⁷ to 10²¹ per cm³ that give the coefficient the carriers' own sign, and leave the Fermi level within 0.5 eV of the gap.", "Doping only moves the Fermi level in the static crystal's bands, which is crude at 10²¹ per cm³. Phonon drag and polarons are left out, and whether the crystal can be so doped or so heated isn't calculated.", "The remaining notes are on the crystal's structure and ground state.", "The gap in r²SCAN+rVV10 is typically 20 to 30% too narrow, by our tests."], "structure": {"cell": {"a": 9.277, "c": 9.211}, "sites": [["Ba", "4a", 0, 0, 0], ["La", "8d", 0.373, 0.25, 0.125], ["Se", "16e", 0.0775, 0.1694, 0.3107]], "relaxed_in": "r²SCAN+rVV10", "starting_structure": "a calculated one from the Materials Project"}, "values": {"net_doping_per_cm3": [1e+18, 1e+19, 1e+20, 1e+21], "seebeck_coefficient_microvolt_per_K": {"300 K": [531, 340, 191, 86], "600 K": [688, 490, 301, 131], "900 K": [742, 544, 348, 159]}, "seebeck_coefficient_with_scattering_by_density_of_states_microvolt_per_K": {"300 K": [413, 220, 64, 42], "600 K": [556, 360, 178, 77], "900 K": [643, 446, 255, 107]}, "seebeck_coefficient_by_axis_microvolt_per_K": {"a": {"300 K": [530, 339, 191, 87], "600 K": [688, 491, 302, 132], "900 K": [742, 544, 347, 158]}, "c": {"300 K": [543, 351, 193, 72], "600 K": [681, 484, 292, 122], "900 K": [747, 549, 353, 174]}}, "conductivity_over_relaxation_time_1e18_per_ohm_m_s": {"300 K": [0.033, 0.32, 2.8, 21], "600 K": [0.023, 0.23, 2.3, 19], "900 K": [0.019, 0.19, 1.9, 17]}, "conductivity_over_relaxation_time_by_axis_1e18_per_ohm_m_s": {"a": {"300 K": [0.045, 0.44, 3.8, 30], "600 K": [0.033, 0.32, 3.1, 27], "900 K": [0.027, 0.27, 2.6, 23]}, "c": {"300 K": [0.0073, 0.072, 0.66, 4.9], "600 K": [0.0053, 0.053, 0.51, 4.0], "900 K": [0.0043, 0.043, 0.42, 3.6]}}, "fermi_level_below_the_valence_band_top_eV": {"300 K": [-0.09, -0.02, 0.05, 0.16], "600 K": [-0.26, -0.14, -0.02, 0.14], "900 K": [-0.46, -0.28, -0.1, 0.11]}, "conductivity_mass_in_electron_masses": {"300 K": [0.86, 0.88, 1.0, 1.3], "600 K": [1.2, 1.2, 1.2, 1.5], "900 K": [1.5, 1.5, 1.5, 1.7]}, "seebeck_mass_in_electron_masses": {"300 K": [1.3, 1.4, 1.9, 3.0], "600 K": [2.3, 2.3, 2.4, 2.5], "900 K": [2.3, 2.3, 2.3, 2.2]}, "highest_power_factor_over_relaxation_time_1e10_W_per_m_K2_s": {"300 K": 17, "600 K": 34, "900 K": 43}, "doping_at_that_power_factor_per_cm3": {"300 K": 6e+20, "600 K": 7e+20, "900 K": 8e+20}, "seebeck_coefficient_at_that_power_factor_microvolt_per_K": {"300 K": 112, "600 K": 159, "900 K": 180}, "gap_of_these_bands_eV": 2.07}, "ground_state": {"method": "r²SCAN+rVV10", "program": "dft", "energy_above_hull_meV_per_atom": 0, "magnetic_order": "none"}, "notes_on_the_results": {"notes": ["The bands have a gap of 2.07 eV, against a gap of 2.18 eV without spin–orbit coupling. r²SCAN puts empty f bands too low and filled ones too high, so these results would be unreliable if the narrow f bands of La lay near a band edge, which this calculation doesn't tell.", "Within 0.3 eV of their top, the valence bands have maxima at Γ (one valley), at the zone-boundary point k = (1, 0, 0) (one valley, 0.10 eV lower) and at Γ (one valley, 0.13 eV lower). Here k is in the reciprocal axes of the conventional cell. Valleys with a barrier of under 15 meV between them count as one."]}, "run_times": {"this_property": ["r²SCAN single point, 2 runs (14 atoms): 15 s (3×3×3 k-mesh) and 31 s (5×5×5 k-mesh) on 4 vCPUs (AMD EPYC).", "r²SCAN single point with band energies, 2 runs (14 atoms, 3×3×3 k-mesh): 26 s (bands at 12 k-points) and 47 s (bands at 38 k-points) on 4 vCPUs (AMD EPYC).", "r²SCAN+SOC single point with band energies, 3 runs (14 atoms, 3×3×3 k-mesh): from 48 s (bands at 18 k-points) to 2.9 min (bands at 51 k-points) on 16 vCPUs, summing to 5.3 min.", "BoltzTraP2, band interpolation and Boltzmann transport (14 atoms, 48 bands, 129 irreducible k-points): 8 s on 4 vCPUs (AMD EPYC).", "BoltzTraP2, band interpolation and search for valleys (14 atoms, 48 bands, 129 irreducible k-points): 2 s on 4 vCPUs (AMD EPYC).", "Together these used 93 vCPU-minutes."]}}